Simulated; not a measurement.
{"formula": "La3MoO7", "space_group": "Cmcm", "property": "lattice thermal conductivity", "of": {"temperature_K": 300}, "method": {"name": "harmonic phonons by finite displacements in r²SCAN+U", "program": "Our DFT code for the forces and phonopy 4.13 for the interpolation, with our own scripts for the force constants and sums", "known_error": "In our tests of r²SCAN, 11 of 136 crystals with a measured structure had an imaginary mode, and in 7 crystals whose lowest mode was at 20i to 73i cm⁻¹, VASP's lay within 9 cm⁻¹ of it."}, "notes": ["Wavevectors q are in the reciprocal axes of the conventional cell. After ≡ comes the shortest equivalent one.", "The remaining notes are on the crystal's structure and ground state.", "The gap in r²SCAN+U may be too narrow, but a U on Mo or W can also open a gap in a crystal that is really a metal.", "r²SCAN+U can choose the wrong magnetic order, or give one to a crystal that really has none.", "A U can give moments to a compound with one d electron that really has none, as it does the metal SrVO₃, and VO₂, whose ions really pair."], "values": {"conductivity_W_per_m_K": null}, "structure": {"cell": {"a": 7.719, "b": 10.992, "c": 7.814}, "sites": [["La", "4a", 0, 0, 0], ["La", "8g", 0.2332, 0.2674, 0.25], ["Mo", "4b", 0, 0.5, 0], ["O", "4c", 0, 0.133, 0.25], ["O", "4c", 0, 0.4411, 0.25], ["O", "4c", 0, 0.871, 0.25], ["O", "16h", 0.189, 0.3812, 0.527]], "relaxed_in": "r²SCAN+U (U = 2.7 eV on Mo)", "starting_structure": "a calculated one from the Alexandria database"}, "ground_state": {"method": "r²SCAN+U", "program": "our DFT code", "energy_above_hull_meV_per_atom": 19, "magnetic_order": "antiferromagnetic"}, "notes_on_the_results": {"notes": ["No conductivity was calculated, since the Boltzmann equation needs every phonon to be real.", "There are imaginary modes at 6 of the 6 wavevectors that were calculated. The lowest calculated mode is 283i cm⁻¹ at the zone-boundary point q = (1, 0, 0) ≡ (0, 1, 0). It has 93% of its kinetic energy on O. O moves furthest. So the crystal, as calculated, would distort at 0 K.", "The remaining notes are on the crystal's structure and ground state.", "The crystal lies 19 meV per atom above another structure of this formula, one from the Materials Project in space group P2_12_12_1."]}, "run_times": {"this_property": ["Our DFT code, r²SCAN+U single point, 93 runs (spin-polarised): from 36 s (44 atoms, 32 k-points) to 3.0 min (88 atoms, 16 k-points) on 16 vCPUs (AMD EPYC), summing to 3.1 h.", "Our DFT code, PBEsol+U single point, 3 runs (44 atoms, spin-polarised): from 14 s (3×3×3 k-mesh) to 31 s (72 k-points) on 16 vCPUs (AMD EPYC), summing to 61 s.", "Our DFT code, PBEsol+U search for the lowest filling of the orbitals (44 atoms, 4 k-points, spin-polarised, light settings): 5.5 min on 4 vCPUs (AMD EPYC).", "Our DFT code, PBEsol+U relaxation (44 atoms, 3×3×3 k-mesh, spin-polarised, 5 steps): 33 s on 16 vCPUs (AMD EPYC).", "Our DFT code, PBEsol+U single point with band energies, 3 runs (44 atoms, 72 k-points, spin-polarised): from 31 s (bands at 6 k-points) to 94 s (bands at 54 k-points) on 16 vCPUs (AMD EPYC), summing to 2.8 min.", "Our DFT code, PBEsol+U DFPT permittivity and Born charges with their ground state (44 atoms, 36 k-points, 144-point k-mesh for the field's response in a reduced basis, spin-polarised): 12 min on 32 vCPUs (AMD EPYC).", "phonopy, phonon spectrum and thermal properties from given force constants (22 atoms): 4 s on 4 vCPUs (AMD EPYC).", "phonopy, phonon density of states from given force constants (22 atoms): 3 s on 4 vCPUs (AMD EPYC).", "Together these used 57 vCPU-hours."]}}